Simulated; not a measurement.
{"property": "formation energy and charge levels of a defect in a 2D semiconductor or insulator", "host": "monolayer MoS₂ (2H)", "formula": "MoS2", "defect": "an adatom of Ta", "symbol": "Ta_ad", "series": ["Adatoms on monolayer MoS₂, with what is put in changing", "Monolayers with Ta as an adatom, with the host changing"], "method": "Plane-wave PAW DFT in our DFT code, on a free-standing monolayer that repeats only in its plane, with no symmetry and no vibrations. r²SCAN+rVV10 made 139 rough relaxations in a cell of 48 sites at one k-point, from different sites, remade bonds, random moves and net spins, and from the lowest neutral shapes among 120 relaxations in the learned potential PET-MAD and in another. r²SCAN+rVV10 relaxed the lowest few at each charge in the main cell of 108 sites at Γ, and HSE06, which has no dispersion here, relaxed the lowest few of those, and each charge's shape at the next. r²SCAN+rVV10 also tried HSE06's lowest. rev-vdW-DF2 relaxed only r²SCAN+rVV10's lowest, or failing that HSE06's. Each of these three functionals has its own lattice, which is held. Forces were brought under 0.025 eV/Å. The charges from −2 to +2 were tried. The screened hybrid is a single point on HSE06's structure. It is r²SCAN with a share of exact exchange that follows the sheet's calculated screening, from 6% at short range to 100% at long range. Spin–orbit coupling is only in the values that name it, which are single points with any moment along the normal. Each listed charge's lowest state in the main cell was tested by our DFT code's search for lower electronic states. A charged cell is corrected to a lone defect by our own form of the dielectric-slab correction (after Komsa and others, Phys. Rev. X 4, 031044), with r²SCAN+rVV10's static polarisabilities and the far atoms' potentials.", "lab_check_and_known_error": "This kind missed its lab check for levels, sites and ionisation energies, and passed it for the type of doping. The levels were measured by tunnelling in Mo and W dichalcogenides on substrates, while these sheets are free, and are themselves uncertain by 0.1 to 0.35 eV. With spin–orbit shifts added, HSE06's one-electron levels missed 21 measured depths by 0.30 eV on average (14% of the gap, against a mark of 10%), mostly by being shallower, and ordered 87% of clearly different pairs rightly. Its charge transition levels missed 12 by 0.29 eV (15%), the screened hybrid's by 0.27 (14%), and both ordered only 55% rightly. HSE06 had the measured type of doping in 24 of 26 cases, and the site, shape or spin in 10 of 14, some of them measured on thicker crystals, and two hosts' ionisation energies missed by 3% on average. Before doubtful measurements were set aside those were 25 of 29, 10 of 15 and, for three hosts, 6%. No formation energy was checked against a measurement. In r²SCAN+rVV10, and mostly in Mo and W dichalcogenides, a cell about twice as large moved formation energies and levels by 0.02 eV on average (under 1% of the mean energy or gap), though a shallow carrier's can move by 0.2. In that functional VASP repeated 49 formation energies to 0.02 eV on average (0.7% of their mean size), and 99 levels to under 0.01 eV (0.3% of the gap). In 59 cases from across this kind, a search with three times the starts found an HSE06 state that was over 0.1 eV lower (4% of a typical gap) at 10 of 195 charges, by up to 0.85 eV, though at none in a Mo or W dichalcogenide.", "definitions": "A defect counts as named while its guests stay near their sites and no other atom leaves its own by most of a bond. Other defects of the same atoms, such as swaps, weren't searched in full. Charge transition levels are thermodynamic, between the lowest shapes and spins found at each charge, and include the weakly screened energy of charging a sheet in vacuum. Of the band gaps, only the screened hybrid's and G₀W₀'s have that energy too, so a level just beyond another method's edge (a negative depth) can be inside a free sheet's gap. The screened hybrid's depths can be a few tenths of an eV too large, as its gap is mostly wider than G₀W₀'s and lacks spin–orbit coupling. A substrate or a dielectric would narrow the gap, and make donors and acceptors shallower. A carrier spreads over the cell if its mean weight on the outer half of the atoms is over 60% of that on all. A charge that is only such a carrier isn't counted, and a method that doesn't hold a charge has no value for its levels. A defect that is positive at mid-gap acts as a donor, and one that is negative as an acceptor, while a neutral one may still be a deep trap. There two charges are given where a level lies within 0.1 eV, and a neutral defect's spread carrier counts as given up. The screening length is 2π times the in-plane polarisability. One-electron levels are Kohn–Sham eigenvalues above that method's valence band, aligned by the far atoms with no charge correction. They're among the ten bands on either side of the last filled one, less those that spread over the cell. Without spin or spin–orbit coupling each holds two electrons. HSE06's solid reservoirs have r²SCAN+rVV10's cells, which are scaled to its own minimum unless they hold layers, chains or molecules. In a limit that is rich in one of the host's elements, the monolayer sets the other's, and no further compound is considered. A method in which the monolayer is unstable against its elements has no such limits. Heights count from the bent sheet, and nearest atoms are in Å from the defect's middle, with z along the normal. Moments are Hirshfeld's. A small v is a vacancy.", "notes": ["In HSE06 and r²SCAN+rVV10 neutral Ta_ad is metastable, since the same atoms are lower as another defect, which is described at the end. No barrier between them was calculated, and no other neutral value is of that form.", "In r²SCAN+rVV10 the level to the charge +2 lies well inside the valence band, and isn't listed.", "In r²SCAN+rVV10 the level to the charge -2 lies well inside the conduction band, and isn't listed."], "host_values": {"lattice_constants_Å": {"HSE06": [3.15], "r²SCAN+rVV10": [3.172], "rev-vdW-DF2": [3.17]}, "bonds_in_HSE06_Å": {"Mo–S": [2.39]}, "band_gap_eV": {"HSE06": 2.22, "screened hybrid": 2.75, "r²SCAN+rVV10": 1.77, "rev-vdW-DF2": 1.73, "r²SCAN+rVV10 with spin–orbit coupling": 1.73, "G₀W₀ from r²SCAN, on HSE06's structure": 2.49}, "valence_band_from_the_vacuum_eV": {"HSE06": -6.38, "screened hybrid": -6.66, "r²SCAN+rVV10": -6.16, "rev-vdW-DF2": -6.16, "r²SCAN+rVV10 with spin–orbit coupling": -6.12}, "static_screening_length_in_r²SCAN+rVV10_Å": 42.2, "formation_energy_eV_per_formula_unit": {"HSE06": -2.92, "r²SCAN+rVV10": -2.78, "rev-vdW-DF2": -2.68}}, "formation_energy_when_neutral_eV": {"caution": "Some of these results are doubtful; see the notes after them.", "from bcc Ta": {"HSE06": 4.95, "r²SCAN+rVV10": 4.9, "rev-vdW-DF2": 4.81}, "notes_on_the_results": {"caution": ["At the charge 0 the same atoms were 2.1 eV lower as another defect, in HSE06, which isn't counted."]}}, "energy_released_as_the_free_neutral_atom_joins_the_sheet_eV": {"HSE06": 2.62, "r²SCAN+rVV10": 3.4, "rev-vdW-DF2": 3.44}, "charge_with_the_Fermi_level_at_mid_gap": {"HSE06": "+1 or 0", "screened hybrid": "+1 or 0", "r²SCAN+rVV10": "+1 or 0", "rev-vdW-DF2": "+1 or 0"}, "charges_stable_within_the_gap": {"HSE06": [1, 0, -1], "screened hybrid": [1, 0, -1]}, "charge_transition_levels": [{"transition": "(+1/0)", "caution": "Some of these results are doubtful; see the notes after them.", "from_the_vacuum_eV": {"HSE06": -5.26, "screened hybrid": -5.24, "r²SCAN+rVV10": -5.29, "rev-vdW-DF2": -5.32, "r²SCAN+rVV10 with spin–orbit coupling": -5.29}, "above_the_valence_band_eV": {"HSE06": 1.12, "screened hybrid": 1.42, "r²SCAN+rVV10": 0.87, "rev-vdW-DF2": 0.84, "r²SCAN+rVV10 with spin–orbit coupling": 0.83}, "below_the_conduction_band_eV": {"HSE06": 1.11, "screened hybrid": 1.34, "r²SCAN+rVV10": 0.9, "rev-vdW-DF2": 0.88, "r²SCAN+rVV10 with spin–orbit coupling": 0.9}, "notes_on_the_results": {"caution": ["At the charge +1 the same atoms were 1.5 eV lower as another defect, in HSE06, which isn't counted. At the charge 0 the same atoms were 2.1 eV lower as another defect, in HSE06, which isn't counted."]}}, {"transition": "(0/-1)", "caution": "Some of these results are doubtful; see the notes after them.", "from_the_vacuum_eV": {"HSE06": -4.31, "screened hybrid": -4.27, "r²SCAN+rVV10": -4.35, "rev-vdW-DF2": -4.45, "r²SCAN+rVV10 with spin–orbit coupling": -4.35}, "above_the_valence_band_eV": {"HSE06": 2.07, "screened hybrid": 2.38, "r²SCAN+rVV10": 1.81, "rev-vdW-DF2": 1.71, "r²SCAN+rVV10 with spin–orbit coupling": 1.77}, "below_the_conduction_band_eV": {"HSE06": 0.15, "screened hybrid": 0.37, "r²SCAN+rVV10": -0.04, "rev-vdW-DF2": 0.01, "r²SCAN+rVV10 with spin–orbit coupling": -0.04}, "notes_on_the_results": {"caution": ["At the charge -1 the adatom has sunk in and pushed the atom under it towards the other face, nearly as a split interstitial, so this isn't a plain adatom's value. At the charge 0 the same atoms were 2.1 eV lower as another defect, in HSE06, which isn't counted. At the charge -1 the same atoms were 1.8 eV lower as another defect, in r²SCAN+rVV10, which isn't counted."]}}], "agreement_of_the_methods": "HSE06, r²SCAN+rVV10 and rev-vdW-DF2 agree on the sign of the formation energy from the elements, and span 0.14 eV, or 3% of the largest. HSE06, screened hybrid, r²SCAN+rVV10 and rev-vdW-DF2 agree on its charge at mid-gap, though a level lies close to there. From the vacuum, the 4 functionals' (+1/0) levels span 0.08 eV, or 4% of HSE06's gap. From the vacuum, the 4 functionals' (0/-1) levels span 0.18 eV, or 8% of HSE06's gap.", "states": [{"charge": 1, "method": "HSE06", "net_spin_μB": 0, "structure": "One Ta lies 0.29 Å beyond the sheet's outer plane of atoms, in a hollow, with 4 S at 2.30 (×2), 2.47 and 2.72 Å and 5 Mo at 2.39, 3.03 (×2) and 3.76 (×2) Å. Of the host's atoms, these have drawn apart: Mo–S from 2.39 to 3.58 Å (×2).", "Bader_charges_e": ["Ta +1.50"], "one_electron_levels_in_the_gap_eV": {"HSE06": ["0.11: filled, 67% on Mo, 28% on S, 5% on Ta", "0.15: filled, 62% on Mo, 33% on S, 6% on Ta", "1.79: empty, 48% on Mo, 30% on S, 22% on Ta", "1.90: empty, 44% on Mo, 35% on S, 21% on Ta", "1.98: empty, 50% on Mo, 30% on S, 19% on Ta"], "r²SCAN+rVV10 with spin–orbit coupling": ["0.05 (×2): filled", "0.15 (×2): filled", "1.25 (×2): empty", "1.38 (×2): empty", "1.49 (×2): empty", "1.65 (×2): empty"]}, "charge_correction_eV": 0.82, "nearest_atoms": ["Ta 0.00 0.00 1.87", "S 2.26 -0.32 2.15", "S -2.26 -0.32 2.15", "Mo 0.00 0.79 -0.39", "S 0.00 2.43 1.43", "S 0.00 -2.72 1.79", "Mo 1.68 -1.89 0.21", "Mo -1.68 -1.89 0.21"]}, {"charge": 0, "method": "HSE06", "net_spin_μB": 1, "structure": "One Ta lies 0.21 Å beyond the sheet's outer plane of atoms, in a hollow, with 4 S at 2.31 (×2), 2.49 and 2.63 Å and 5 Mo at 2.39, 2.98 (×2) and 3.77 (×2) Å. Of the host's atoms, these have drawn apart: Mo–S from 2.39 to 3.59 Å (×2). The sheet bends by 0.2 Å across the cell.", "largest_moments_μB": ["Mo 0.28", "Mo 0.26", "Ta 0.23", "Mo 0.08"], "Bader_charges_e": ["Ta +1.42"], "one_electron_levels_in_the_gap_eV": {"HSE06": ["0.12: up, filled, 68% on Mo, 28% on S", "0.35: up, filled, 57% on Mo, 35% on S, 8% on Ta", "1.13: up, filled, 49% on Mo, 30% on S, 21% on Ta", "2.13: up, empty, 56% on Mo, 27% on S, 16% on Ta", "2.17: up, empty, 44% on Mo, 36% on S, 19% on Ta", "0.29: down, filled, 64% on Mo, 29% on S, 7% on Ta", "0.36: down, filled, 58% on Mo, 35% on S, 8% on Ta", "2.05: down, empty, 52% on Mo, 30% on S, 17% on Ta", "2.16: down, empty, 63% on Mo, 27% on S, 10% on Ta"], "r²SCAN+rVV10 with spin–orbit coupling": ["0.11: filled", "0.23: filled", "0.34 (×2): filled", "1.09: filled", "1.50: empty", "1.62 (×2): empty", "1.67: empty", "1.73: empty"]}, "nearest_atoms": ["Ta 0.00 0.00 1.79", "S -2.28 -0.25 2.10", "S 2.28 -0.25 2.10", "Mo 0.00 0.89 -0.43", "S 0.00 2.46 1.40", "S 0.00 -2.63 1.79", "Mo 1.75 -1.84 0.25", "Mo -1.76 -1.85 0.24"], "next_states_found": [{"higher_by_eV": {"HSE06": 0.42}, "net_spin_μB": 5, "structure": "One Ta lies 1.43 Å beyond the sheet's outer plane of atoms, in line with a site of Mo along the normal, with 3 S at 2.34 Å and 1 Mo at 2.96 Å."}]}, {"charge": -1, "method": "HSE06", "net_spin_μB": 0, "structure": "One Ta lies 0.07 Å beyond the sheet's outer plane of atoms, in a hollow, with 4 S at 2.32 (×2), 2.52 and 2.56 Å and 5 Mo at 2.40, 2.91 (×2) and 3.73 (×2) Å. Of the host's atoms, these have drawn apart: Mo–S from 2.39 to 3.64 Å and Mo–S from 2.39 to 3.66 Å. The sheet bends by 0.2 Å across the cell.", "Bader_charges_e": ["Ta +1.40"], "one_electron_levels_in_the_gap_eV": {"HSE06": ["0.09: filled, 58% on Mo, 34% on S, 8% on Ta", "0.33: filled, 65% on Mo, 28% on S, 7% on Ta", "0.56: filled, 55% on Mo, 37% on S, 8% on Ta", "1.31: filled, 52% on Mo, 30% on S, 18% on Ta"], "r²SCAN+rVV10 with spin–orbit coupling": ["0.06 (×2): filled", "0.33 (×2): filled", "0.54 (×2): filled", "1.28 (×2): filled"]}, "charge_correction_eV": 0.72, "nearest_atoms": ["Ta 0.00 0.00 1.65", "S -2.27 -0.19 2.07", "S 2.27 -0.19 2.07", "Mo 0.02 1.01 -0.53", "S 0.00 2.50 1.34", "S 0.00 -2.56 1.80", "Mo 1.81 -1.81 0.28", "Mo -1.81 -1.82 0.29", "S -1.75 -0.13 -1.49", "S 1.76 -0.13 -1.50"], "next_states_found": [{"higher_by_eV": {"HSE06": 0.44}, "net_spin_μB": 0, "structure": "One Ta lies 0.47 Å beyond the sheet's outer plane of atoms, in a hollow, with 3 S at 2.28 (×2) and 2.38 Å and 5 Mo at 2.38, 3.50 (×2) and 3.70 (×2) Å. Of the host's atoms, these have drawn apart: Mo–S from 2.39 to 3.52 Å (×2). The sheet bends by 0.2 Å across the cell."}, {"higher_by_eV": {"HSE06": 0.54}, "net_spin_μB": 0, "structure": "One Ta lies 0.86 Å beyond the sheet's outer plane of atoms, in line with a site of Mo along the normal, with 3 S at 2.23 and 2.31 (×2) Å and 3 Mo at 2.53 and 3.76 (×2) Å. Of the host's atoms, these have drawn apart: Mo–S from 2.39 to 3.53 Å. The sheet bends by 0.1 Å across the cell."}]}], "lowest_neutral_shapes_of_the_search": [{"method": "r²SCAN+rVV10, roughly, in the small cell", "above_the_lowest_eV": 0.0, "net_spin_μB": 1, "structure": "One Ta lies 0.19 Å beyond the sheet's outer plane of atoms, in a hollow, with 4 S at 2.30 (×2), 2.48 and 2.65 Å and 5 Mo at 2.40, 2.96, 3.00, 3.73 and 3.75 Å. Of the host's atoms, these have drawn apart: Mo–S from 2.40 to 3.62 Å and Mo–S from 2.40 to 3.63 Å."}, {"method": "r²SCAN+rVV10, roughly, in the small cell", "above_the_lowest_eV": 0.1, "net_spin_μB": 1, "structure": "One Ta lies 0.45 Å beyond the sheet's outer plane of atoms, in a hollow, with 3 S at 2.28 (×2) and 2.36 Å and 5 Mo at 2.42, 3.41 (×2) and 3.73 (×2) Å. Of the host's atoms, these have drawn apart: Mo–S from 2.40 to 3.54 Å (×2)."}, {"method": "r²SCAN+rVV10, roughly, in the small cell", "above_the_lowest_eV": 0.33, "net_spin_μB": 5, "structure": "One Ta lies 1.46 Å beyond the sheet's outer plane of atoms, in line with a site of Mo along the normal, with 3 S at 2.36 Å and 1 Mo at 3.01 Å."}, {"method": "r²SCAN+rVV10, roughly, in the small cell", "above_the_lowest_eV": 0.35, "net_spin_μB": 1, "structure": "One Ta lies 0.90 Å beyond the sheet's outer plane of atoms, in a hollow, with 3 S at 2.23 and 2.30 (×2) Å and 3 Mo at 2.57, 3.75 and 3.80 Å. Of the host's atoms, these have drawn apart: Mo–S from 2.40 to 3.45 Å."}], "the_same_neutral_atoms_as_another_defect": {"lower_by_eV": {"HSE06": 2.1, "r²SCAN+rVV10": 1.98}, "method": "HSE06", "net_spin_μB": 1, "structure": "One S lies 2.26 Å outwards and 0.49 Å sideways from a site of S, with 1 Ta at 2.17 Å. From it, that site's other neighbours are 3 Mo at 3.99, 4.45 and 4.47 Å. One Ta lies 0.49 Å outwards and 0.76 Å sideways from a site of S, with 5 S at 2.17, 2.50 (×2) and 3.25 (×2) Å and 4 Mo at 2.69 (×2), 3.21 and 3.51 Å."}, "run_times": ["r²SCAN+rVV10 single point in our DFT code (48 atoms): 16 s on 4 vCPUs (AMD EPYC).", "r²SCAN+rVV10 rough relaxations of the search, up to eight in turn, in our DFT code, 26 runs (49 atoms): 157 to 7,110 s each on 4 vCPUs (AMD EPYC, AMD EPYC 9755, Intel Xeon).", "relaxations with a learned potential, and not DFT (49 atoms): 8 s on one shared H100.", "relaxations with the learned potential PET-MAD, and not DFT (49 atoms): 103 s on 16 vCPUs (AMD EPYC).", "r²SCAN+rVV10 single point in our DFT code, 5 runs (108 to 109 atoms): 25 to 182 s each on 16 vCPUs (AMD EPYC, Intel Xeon).", "r²SCAN+rVV10 relaxation in our DFT code, 22 runs (109 atoms): 43 to 1,369 s each on 16 vCPUs (AMD EPYC, Intel Xeon).", "HSE06 single point in our DFT code (108 atoms): 13 s on one H200.", "HSE06 relaxation in our DFT code, 14 runs (109 atoms): 12 to 66 s each on one H100.", "r²SCAN+rVV10 search for a lower electronic state in our DFT code, 4 runs (109 atoms): 309 to 1,027 s each on 16 vCPUs (Intel Xeon).", "HSE06 search for a lower electronic state in our DFT code, 4 runs (109 atoms): 35 to 69 s each on one H100.", "screened hybrid single point in our DFT code (108 atoms): 22 s on one H200.", "screened hybrid single point with a search for a lower electronic state in our DFT code, 3 runs (109 atoms): 39 to 86 s each on one H100.", "rev-vdW-DF2 single point in our DFT code (108 atoms): 21 s on 16 vCPUs (AMD EPYC).", "rev-vdW-DF2 relaxation with a search for a lower electronic state in our DFT code, 3 runs (109 atoms): 99 to 350 s each on 16 vCPUs (AMD EPYC, Intel Xeon).", "r²SCAN+rVV10 spin–orbit single point in our DFT code (108 atoms): 10 s on one H200.", "r²SCAN+rVV10 spin–orbit single point with a search for a lower electronic state in our DFT code, 3 runs (109 atoms): 21 to 47 s each on one H100."]}